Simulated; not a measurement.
{"formula": "Sr3Cu2Zn2As4", "space_group": "P-3m1", "property": "surface energy and work function", "of": {"face": "(0 0 0 1)", "termination": "Zn, with As at 0.71 Å beneath it as cut"}, "method": {"name": "r²SCAN on a slab", "program": "dft", "known_error": "In our r²SCAN tests, work functions were 0.2 eV too low on average and up to 0.7 (37 faces of 16 crystals), and five elements' mean surface energies within 21% of measurement; compounds' are untested."}, "notes": ["The surface stress is rough: in our test on one face of a metal, it went from 0.8 to 1.9 N/m with the mesh and the thickness.", "The cut breaks 12.9 Zn–As (2.59 Å) bonds per nm², besides 19.3 Zn–Zn (3.08 Å) contacts, for the two new faces together.", "The slab is bare and stoichiometric. A learned potential (PET-OMat) chose its cut and starting positions, from which r²SCAN relaxed it. A reconstruction may have been missed, and no other thickness was tried."], "caution": "Some of these results are doubtful; see the notes after them.", "values": {"surface_energy_J_per_m2": 0.52, "work_function_eV": null, "tensile_surface_stress_averaged_over_directions_N_per_m": 0.8, "outer_atoms_move_out_from_slab_middle_A": {"Zn": -0.23}}, "structure": {"cell": {"a": 4.236, "c": 15.816}, "sites": [["Sr", "1a", 0, 0, 0], ["Sr", "2c", 0, 0, 0.271], ["Cu", "2d", "1/3", "2/3", 0.1364], ["Zn", "2d", "1/3", "2/3", 0.5593], ["As", "2d", "1/3", "2/3", 0.3957], ["As", "2d", "1/3", "2/3", 0.8645]], "relaxed_in": "r²SCAN", "starting_structure": "a calculated one from the Open Quantum Materials Database", "slab": {"atoms": 11, "thickness_A": 15.8, "surface_cell": {"a": 4.24, "b": 4.24, "gamma": 120.0}}}, "ground_state": {"method": "r²SCAN", "program": "dft", "energy_above_hull_meV_per_atom": 0, "magnetic_order": "none"}, "notes_on_the_results": {"notes": ["The crystal has next to no gap, but the slab has one of 0.34 eV, and its Fermi level is taken at the middle of that. So its levels are unreliable, and aren't given as values.", "The remaining notes are on the crystal's structure and ground state.", "The ground state's bands, in r²SCAN, touch or overlap only slightly, and that functional can close a real gap."]}, "run_times": {"this_property": ["The learned potential PET-OMat, first guess at the structure, which DFT may not use (11 atoms): 11 s on 4 vCPUs (AMD EPYC).", "The learned potential PET-OMat, screening and relaxations of candidate slabs, 3 runs (at most 112 atoms): from 58 s (1 face) to 4.4 min (13 faces) on 16 vCPUs, summing to 6.4 min.", "r²SCAN relaxation in a fixed cell, 3 runs (cell with vacuum): from 9 s (11 atoms, 81 k-points, 4 steps) to 8.8 min (66 atoms, 15 k-points, 5 steps) on 16 vCPUs, summing to 10 min.", "r²SCAN single point (11 atoms, 169 k-points, cell with vacuum): 18 s on 4 vCPUs (Intel Xeon).", "r²SCAN single point, 5 runs: from 9 s (11 atoms, 845 k-points) to 2.6 min (66 atoms, 28 k-points, cell with vacuum) on 16 vCPUs (AMD EPYC), summing to 6.2 min.", "r²SCAN single point with band energies (11 atoms, 169 k-points, bands at 16 k-points, cell with vacuum): 24 s on 4 vCPUs (Intel Xeon).", "r²SCAN single point with band energies (66 atoms, 28 k-points, bands at 17 k-points, cell with vacuum): 5.1 min on 16 vCPUs (Intel Xeon).", "Together these used 7.5 vCPU-hours.", "These runs were for 3 cuts of its faces together."]}}